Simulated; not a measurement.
{"formula": "C24H32N2O4", "space_group": "P-1", "property": "band gap", "method": {"name": "HSE06, without phonons or spin–orbit coupling, but for the values that name the coupling", "program": "dft", "known_error": ""}, "notes": ["Coordinates of k are in the reciprocal axes of the conventional cell."], "structure": {"cell": {"a": 6.045, "b": 9.158, "c": 9.199, "alpha": 84.19, "beta": 87.05, "gamma": 87.17}, "sites": [["C", "2i", 0.0196, 0.009, 0.0801], ["C", "2i", 0.0637, 0.2294, 0.7878], ["C", "2i", 0.1637, 0.3987, 0.3744], ["C", "2i", 0.2516, 0.3994, 0.1076], ["C", "2i", 0.2781, 0.0943, 0.3728], ["C", "2i", 0.3369, 0.9354, 0.3949], ["C", "2i", 0.332, 0.0281, 0.7665], ["C", "2i", 0.3402, 0.3539, 0.2603], ["C", "2i", 0.3959, 0.1891, 0.2818], ["C", "2i", 0.4173, 0.8718, 0.8074], ["C", "2i", 0.4514, 0.5615, 0.72], ["C", "2i", 0.4648, 0.119, 0.6754], ["H", "2i", -0.0042, 0.8759, 0.9012], ["H", "2i", 0.0079, 0.345, 0.368], ["H", "2i", 0.0914, 0.7495, 0.1511], ["H", "2i", 0.0361, 0.2505, 0.671], ["H", "2i", 0.0913, 0.3522, 0.097], ["H", "2i", 0.1866, 0.9665, 0.1046], ["H", "2i", 0.1284, 0.1276, 0.4334], ["H", "2i", 0.1306, 0.5174, 0.3576], ["H", "2i", 0.187, 0.303, 0.8176], ["H", "2i", 0.2273, 0.519, 0.0918], ["H", "2i", 0.2215, 0.3738, 0.485], ["H", "2i", 0.3224, 0.5792, 0.8043], ["H", "2i", 0.3673, 0.3658, 0.0214], ["H", "2i", 0.3843, 0.5946, 0.613], ["H", "2i", 0.42, 0.2337, 0.6479], ["H", "2i", 0.4981, 0.4442, 0.7268], ["O", "2i", 0.2172, 0.8536, 0.4781], ["O", "2i", 0.34, 0.8014, 0.9171], ["N", "2i", 0.1344, 0.0761, 0.8231]], "relaxed_in": "r²SCAN+rVV10", "starting_structure": "a measured one from the Crystallography Open Database"}, "values": {"band_gap_eV": 1.81, "gap_type": "indirect", "valence_top_at": "zone-boundary point k = (0.5, 0.5, 0.5)", "conduction_bottom_at": "zone-boundary point k = (0.5, 0, 0)", "least_direct_gap_eV": 1.88, "least_direct_gap_at": "zone-boundary point k = (0.5, 0.5, 0.5)", "band_gap_with_spin_orbit_eV": 1.81}, "ground_state": {"method": "r²SCAN+rVV10", "program": "dft", "energy_above_hull_meV_per_atom": 179, "band_gap_eV": 1.1, "magnetic_order": "none"}, "notes_on_the_results": {"notes": ["Spin–orbit coupling doesn't change the gap in r²SCAN on this structure, and so is taken not to change HSE06's.", "The remaining notes are on the crystal's structure and ground state.", "Its volume ends 9% smaller than in the measured structure from which it began. The calculation leaves out thermal and zero-point expansion."]}, "run_times": {"this_property": ["HSE06 single point with band energies (62 atoms, 32 k-points, bands at 4 k-points): 46 s on 32 vCPUs (AMD EPYC).", "r²SCAN single point, 2 runs (62 atoms): 8 s (24 k-points) and 15 s (72 k-points) on 16 vCPUs (AMD EPYC).", "r²SCAN single point with band energies, 3 runs (62 atoms, 24 k-points): from 14 s (bands at 46 k-points) to 17 s (bands at 84 k-points) on 16 vCPUs (AMD EPYC), summing to 46 s.", "r²SCAN+SOC single point with band energies (62 atoms, 24 k-points, with a search for the band edges over many further k-points): 51 s on 16 vCPUs (AMD EPYC).", "Together these used 57 vCPU-minutes.", "Of these, the runs added for a study of the band edges with spin–orbit coupling (methods run: r²SCAN, r²SCAN+SOC) used 32 vCPU-minutes.", "A calculation may also rest on runs that weren't added for it."]}}